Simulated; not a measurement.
{"formula": "C7H7MnN7O", "space_group": "Cc", "property": "magnetic ground state among collinear orders", "method": {"name": "r²SCAN+rVV10", "program": "dft", "known_error": "On insulators without a U in our tests, it told rightly whether a magnet has a net moment or is an antiferromagnet in 124 of 135, missed measured ordered moments by 0.4 μB on average, and gave an order to 9 of 22 that really have none. Its competing phases and elements may have used one too. Put on one zero, their energies agreed within 0.13 meV per atom in nine of ten, but about one magnetic run in fifty ended in another state."}, "notes": ["The moments are spins alone, and a site's is that within a sphere whose radius is about 0.4 of its atom's shortest bond.", "r²SCAN makes azides too stable beside N₂. So an azide can seem stable though the real one would release energy by giving off N₂.", "Without a U, the gap in r²SCAN+rVV10 of a compound with moments on an open d shell can be several times too narrow."], "caution": "Some of these results are doubtful; see the notes after them.", "structure": {"cell": {"a": 11.218, "b": 11.21, "c": 8.487, "beta": 115.63}, "sites": [["Mn", "4a", 0.0006, 0.173, 0.002], ["C", "4a", 0.0941, 0.3964, 0.5924], ["C", "4a", 0.1395, 0.4866, 0.521], ["C", "4a", 0.1601, 0.2878, 0.6313], ["C", "4a", 0.2498, 0.4656, 0.4904], ["C", "4a", 0.2698, 0.2742, 0.597], ["C", "4a", 0.3127, 0.0624, 0.7222], ["C", "4a", 0.35, 0.1632, 0.6388], ["O", "4a", 0.4473, 0.1585, 0.6073], ["N", "4a", 0.0471, 0.0594, 0.3421], ["N", "4a", 0.1018, 0.1153, 0.2762], ["N", "4a", 0.1893, 0.2243, 0.0212], ["N", "4a", 0.2949, 0.2356, 0.1372], ["N", "4a", 0.3133, 0.3617, 0.5265], ["N", "4a", 0.4026, 0.2456, 0.2479], ["N", "4a", 0.4929, 0.5062, 0.4112], ["H", "4a", 0.0097, 0.4102, 0.6204], ["H", "4a", 0.0921, 0.4271, 0.9907], ["H", "4a", 0.1269, 0.2164, 0.6884], ["H", "4a", 0.2143, 0.0285, 0.637], ["H", "4a", 0.2899, 0.466, 0.9366], ["H", "4a", 0.3055, 0.0927, 0.8403], ["H", "4a", 0.3843, -0.0096, 0.7548]], "relaxed_in": "r²SCAN+rVV10", "starting_structure": "a measured one from the Crystallography Open Database"}, "values": {"magnetic_order": "antiferromagnetic", "kind_of_order_is_decided_in_this_method": true, "net_moment_μB_per_formula_unit": 0.0, "site_moments_μB": {"Mn": [4.06, -4.06]}, "list_of_orders": [{"order": "the ground state's order (spins opposed in all of the Mn–Mn pairs at 5.65 Å and all at 5.76 Å)", "energy_meV_per_magnetic_atom": -51}, {"order": "spins opposed in all of the Mn–Mn pairs at 5.65 Å and half at 5.76 Å", "energy_meV_per_magnetic_atom": -40}, {"order": "spins opposed in half of the Mn–Mn pairs at 5.65 Å and all at 5.76 Å", "energy_meV_per_magnetic_atom": -37}, {"order": "spins opposed in all of the Mn–Mn pairs at 5.65 Å and none at 5.76 Å", "energy_meV_per_magnetic_atom": -30}, {"order": "parallel spins", "energy_meV_per_magnetic_atom": 0}]}, "ground_state": {"method": "r²SCAN+rVV10", "program": "dft", "energy_above_hull_meV_per_atom": 319}, "notes_on_the_results": {"notes": ["By their coarse meshes of k-points, the list's energies can be several meV off.", "Spins are opposed in all of the Mn–Mn pairs at 5.64 Å and in all at 5.75 Å. The spins form alternating (001) layers, 3.8 Å apart.", "This is the lowest state found from nine collinear starts. The list's distances and energies, per Mn, are from rougher runs with fewer k-points, on the structure relaxed from parallel spins. With the two compared states relaxed and with the full k-points, this state lies 53 meV per Mn below parallel spins. The list leaves out further states, from −26 up."]}}